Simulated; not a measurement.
{"formula": "Ti2RhCu", "space_group": "I4/mmm", "property": "orbital make-up of the electronic states", "method": {"name": "r²SCAN, with Löwdin's projections of the states", "program": "our DFT code", "known_error": "In our tests on 61 crystals, our DFT code and VASP agreed within 0.05 eV on a centre and 1 point on a share nine times in ten, but another choice of orbitals often changes a share by 10 to 60% of itself, and typically moves a centre by 0.1 eV, or by 0.3 for an early metal's d and 0.7 for a metal's p."}, "notes": ["Our DFT code projects the states on free atoms' orbitals, made orthogonal by Löwdin's method, and our own script averages over energy, so counts and shares are approximate.", "A shell's centre is the mean energy of the middle 80% of its filled states, over all its element's atoms, and its marks are the means around their 10% and 90% points. Its count includes its share of the bonds, so a formally empty shell has one too.", "Energies are from the Fermi level, and states are counted down to −12 eV, or −17 for Ti 3d. A shell may have gaps between its marks, so its centre is a mean and needn't be a level. Weight in a distant band can pull a mark far out, and the centre too.", "Densities of states are of both spins, and are converged to about 5%, except beside narrow peaks and in dips. Those at the Fermi level are averaged over about 0.1 eV, so beside a steep edge they take in its tail.", "The rest of the states lies in shells that aren't named, such as most elements' outer s, or in no orbital, as between the atoms. Most metals' empty p shells aren't projected on, so their neighbours' counts and shares take in part of that weight."], "caution": "The crystal's structure or ground state is in some doubt; see the notes after the results.", "structure": {"cell": {"a": 6.239, "c": 5.971}, "sites": [["Ti", "8h", 0.2445, 0.2445, 0], ["Rh", "4d", 0, 0.5, 0.25], ["Cu", "4e", 0, 0, 0.2753]], "relaxed_in": "r²SCAN", "starting_structure": "a calculated one from the Alexandria database"}, "values": {"filled_shells": {"Ti 3d": {"electrons_per_atom": 2.9, "centre_eV": -2.19, "lower_mark_eV": -4.6, "upper_mark_eV": -0.2}, "Rh 4d": {"electrons_per_atom": 8.3, "centre_eV": -3.62, "lower_mark_eV": -4.9, "upper_mark_eV": -2.2}, "Cu 3d": {"electrons_per_atom": 9.6, "centre_eV": -3.53, "lower_mark_eV": -4.4, "upper_mark_eV": -2.4}}, "states_at_the_fermi_level_per_eV_per_atom": 0.86, "mean_states_per_eV_per_atom_in_ranges_from_the_fermi_level": {"−1.5 to 0 eV": 0.7, "−0.3 to 0 eV": 0.87, "0 to 0.3 eV": 0.87, "0 to 1.5 eV": 1.4}, "shares_at_the_fermi_level_percent": {"Ti 3d": 69, "Rh 4d": 10, "Cu 3d": 6, "the rest": 15}, "states_at_the_fermi_level_per_eV_per_atom_of_its_element": {"Ti 3d": 1.18, "Rh 4d": 0.34, "Cu 3d": 0.2}}, "ground_state": {"method": "r²SCAN", "program": "our DFT code", "energy_above_hull_meV_per_atom": 72, "magnetic_order": "ferromagnetic", "kind_of_order_is_decided_in_this_method": false}, "notes_on_the_results": {"notes": ["Within 1.5 eV of the Fermi level the density of states, per eV and atom and averaged over about 0.1 eV, is highest (1.96) at +1.00 eV. It stays above half of that from +0.28 to +1.43 eV. Within 1.5 eV of the Fermi level it is lowest (0.42) at the lower end of that range.", "The remaining notes are on the crystal's structure and ground state.", "The magnetic order is undecided, since the lowest states are too close to rank with confidence. DFT often gives a metal weak moments that the real one lacks, so this one's may not be real."]}, "run_times": {"this_property": ["Our DFT code, r²SCAN single point with density of states, 2 runs (8 atoms, 15×15×15 k-mesh for the density of states, spin-polarised): 50 s (8×8×8 k-mesh) and 1.9 min (13×13×13 k-mesh) on 16 vCPUs (Intel Xeon)."]}}